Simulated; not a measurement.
{"formula": "InSn2Br5", "space_group": "I4/mcm", "property": "electronic permittivity and Born charges", "method": {"name": "HSE06 perturbation theory, with the ions held, on the structure from r²SCAN+rVV10", "program": "dft", "known_error": "In our tests of HSE06 on 19 crystals without moments, the electronic permittivity was typically 2% from the measured one, and at worst 35% too low."}, "notes": ["Those differ slightly, which adds to the error of any difference between the runs, and can by itself fail a check.", "The indices and the reflectance, at normal incidence, hold well below the gap and above the vibrations, and the polarisability is by Clausius and Mossotti's relation. A single permittivity is a mean over directions, and the single index and the reflectance follow from the mean electronic permittivity. The principal indices are listed lowest first, and the birefringence is their spread.", "Tensors have x along a and y in the plane of a and b, and a Born tensor is that of the atom at its site's listed position, with a row for each direction of the field. An element's sites are numbered in the structure's order.", "The structure's stability wasn't tested in HSE06.", "The values leave out spin–orbit coupling.", "The remaining notes are on the crystal's structure and ground state.", "The gap of a halide in r²SCAN+rVV10 is typically 25 to 35% too narrow, by our tests."], "caution": "Some of these results are doubtful; see the notes after them.", "values": {"electronic_permittivity": 5.76, "refractive_index": 2.4, "principal_refractive_indices": [2.274, 2.46, 2.46], "birefringence": 0.186, "reflectance_below_the_gap": 0.17, "electronic_polarisability_Å3_per_formula_unit": 35.7, "electronic_permittivity_tensor": [[6.05, 0, 0], [0, 6.05, 0], [0, 0, 5.17]], "born_charges_e": [{"site": "In", "mean": 2.28, "tensor": [[2.12, 0, 0], [0, 2.12, 0], [0, 0, 2.59]]}, {"site": "Sn", "mean": 3.67, "tensor": [[4.12, -0.21, 0], [-0.21, 4.12, 0], [0, 0, 2.77]]}, {"site": "Br1", "mean": -2.43, "tensor": [[-3.06, 0.19, 0], [-0.19, -3.06, 0], [0, 0, -1.15]]}, {"site": "Br2", "mean": -1.8, "tensor": [[-1.83, -0.03, -0.21], [-0.03, -1.83, -0.21], [-0.14, -0.14, -1.74]]}]}, "structure": {"cell": {"a": 8.277, "c": 14.22}, "sites": [["In", "4a", 0, 0, 0.25], ["Sn", "8h", 0.1742, 0.6742, 0], ["Br", "4c", 0, 0, 0], ["Br", "16l", 0.1605, 0.6605, 0.3602]], "relaxed_in": "r²SCAN+rVV10", "starting_structure": "a calculated one from the Materials Project"}, "ground_state": {"method": "r²SCAN+rVV10", "program": "dft", "energy_above_hull_meV_per_atom": 0, "magnetic_order": "none"}, "notes_on_the_results": {"notes": ["The field's k-mesh was a little too coarse. So HSE06's response is corrected by two thirds of the change that r²SCAN shows from that mesh to a converged one, since HSE06's electronic permittivity changed by about that share in our tests. Uncorrected, the mean electronic permittivity is 5.64."]}, "run_times": {"this_property": ["HSE06 single point (16 atoms, 16 k-points): 38 s on 16 vCPUs (Intel Xeon).", "HSE06 DFPT permittivity and Born charges with their ground state (16 atoms, 16 k-points): 11 min on 32 vCPUs (Intel Xeon).", "r²SCAN DFPT permittivity and Born charges with their ground state (16 atoms, 16 k-points): 79 s on 16 vCPUs (Intel Xeon).", "r²SCAN DFPT permittivity and Born charges with their ground state (16 atoms, 32 k-points, further k-points of its own for the field's response): 27 s on 16 vCPUs (AMD EPYC).", "Together these used 6.4 vCPU-hours."]}}